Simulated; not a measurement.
{"formula": "(O2)ZrF5", "space_group": "Cmmm", "property": "magnetic ordering temperature, exchange couplings and magnons", "method": {"name": "r²SCAN linear response, with a classical Monte Carlo", "program": "The DFT code and UppASD 6.0.2", "known_error": "Our tests had too few crystals with such spins to give its error."}, "notes": ["These values belong to the calculated collinear order, which may well not be the real one, and another order would have others.", "The spins are turned slightly, with all the electrons free to relax, and the energy is mapped on E = −Σ J e·e over pairs of unit vectors, so a positive J favours parallel spins.", "The response is on a k-mesh of 180 points, with 172 empty bands and a smearing of 0.05 eV.", "The Curie–Weiss temperature is much rougher than an ordering temperature, and can have the wrong sign where couplings compete.", "With the same couplings, quantum spins S would have mean-field and Curie–Weiss temperatures (S + 1)/S times as large as these classical ones.", "An element's sites are numbered as they come in the structure.", "The remaining notes are on the crystal's structure and ground state.", "Where the moments lie on non-metals, the gap in r²SCAN+rVV10 can be far narrower than a hybrid functional's.", "r²SCAN+rVV10 can choose the wrong magnetic order, or give one to a crystal that really has none."], "caution": "Some of these results are doubtful; see the notes after them.", "values": {"curie_temperature_K": null}, "structure": {"cell": {"a": 6.711, "b": 9.348, "c": 7.079}, "sites": [["Zr", "4i", 0, 0.3074, 0], ["O", "4j", 0, 0.4388, 0.5], ["O", "4k", 0, 0, 0.419], ["F", "4l", 0, 0.5, 0.164], ["F", "8n", 0, 0.2462, 0.2788], ["F", "8p", 0.1981, 0.1312, 0]], "relaxed_in": "r²SCAN+rVV10", "starting_structure": "a calculated one from the Alexandria database"}, "ground_state": {"method": "r²SCAN+rVV10", "program": "dft", "energy_above_hull_meV_per_atom": 67, "magnetic_order": "ferromagnetic", "kind_of_order_is_decided_in_this_method": false}, "notes_on_the_results": {"notes": ["None of the figures below is given as a value, since its spins lie on molecules or small clusters, whose atoms turn together, and the model takes each atom for a spin of its own.", "In this calculation it is an insulator, with a gap of 0.13 eV. That is judged on a k-mesh, between whose points so narrow a gap may close. Its spins are O1 0.50 and O2 0.50 μB, with what they induce around them.", "The chief couplings in meV, each with the first atom's number of such neighbours: O1–O1 +208.0 (1 at 1.14 Å), +0.15 (2 at 7.17 Å); O2–O2 +253.4 (1 at 1.15 Å); O1–O2 −0.01 (4 at 3.45 Å), −0.17 (2 at 4.14 Å), +1.3 (2 at 5.28 Å).", "All of one atom's couplings add up to: O1 +210, O2 +256 meV. The model fades them out between 7 and 14 Å, and each sum is of the faded ones, though the chief couplings are given whole.", "This order isn't quite stable in the model, but cooling it in UppASD finds nothing that is lower by a thousandth of its energy.", "In a classical Monte Carlo (UppASD) it is disordered even at a twenty-fifth of the 982 K of mean field, so no ordering temperature or magnons are given. Its couplings of over a twentieth of the strongest join the spins only into small groups. The Curie–Weiss temperature is +901 K for these classical spins.", "The remaining notes are on the crystal's structure and ground state.", "The magnetic order is undecided, since the lowest states are too close to rank with confidence.", "The gap depends on the order: in r²SCAN+rVV10 and on the same k-points, another state, with opposed spins and no net moment, has a gap that is 0.08 eV wider."]}, "run_times": {"this_property": ["r²SCAN single point (16 atoms, 60 k-points, spin-polarised, light settings): 12 s on 4 vCPUs (AMD EPYC).", "r²SCAN single point with exchange couplings (16 atoms, 180 k-points, spin-polarised): 8.1 min on 16 vCPUs (AMD EPYC).", "UppASD, classical Heisenberg Monte Carlo temperature scan with the model's ground state and spin waves (4 spins and 385 couplings per cell, supercells of some thousands of spins): 8 s on 16 vCPUs (Intel Xeon).", "Together these used 2.2 vCPU-hours."]}}